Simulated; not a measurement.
{"subject": "Segregation of Mo in place of W to the coincidence interface of tetragonal WSi2(110) with Ti-terminated TiN(111)", "series": ["Guests in place of W at the coincidence interface of tetragonal WSi2(110) with Ti-terminated TiN(111), in which the guest changes", "Mo in place of W at the interfaces of WSi2 (C11b), in which the other material or the faces that meet changes"], "method": "Plane-wave PAW r²SCAN, at a cutoff of 510 eV, with no spin–orbit coupling, zero-point energy or entropy. The periodic cell has 135 sites and one guest for every 0.71 nm² of the interface, 9.0 Å from its images. Its size is fixed, and its second interface, whose atoms are held, is 13.6 Å away across the WSi2. The learned potential PET-MAD proposed forms at the interface from 38 starts. r²SCAN relaxed 6 of those forms, mostly the likeliest to be lowest. The perfect crystal, in a cell of 81 sites, was searched likewise. Throughout, the perfect crystal included, the guest replaces one W atom. It may prefer another sort of site, which isn't compared here. A guest beside a vacancy wasn't tried, and a large one may lie lower there. Nor was it tried on the sites of the TiN or inside that, where it may lie lower. Relaxations ran to 0.015 eV/Å, looser than the program's default, on 6 k-points with a Gaussian smearing of 0.25 eV. Each energy is a single point on 35 k-points, at a smearing of 0.15 eV, with a search for lower electronic states, extrapolated to no smearing. In those the program solves a few k-points and interpolates to the rest, which isn't its default, and the search's trials take a coarser mesh. The other cells' meshes are about as dense. The other methods are such single points on r²SCAN's lowest structures, scaled to their own volume of WSi2: PBEsol (480 eV, lengths × 0.9988) and RPBE (480 eV, lengths × 1.011). Neighbours are an element's atoms up to 1.25 times as far as its nearest. A segregation energy is a form's energy less that of the guest's lowest form in the perfect crystal, so a negative one means that the interface binds it. The perfect crystal's lowest form was also relaxed in r²SCAN in a cell of 432 sites. That changes its lowest energy by +0.00 eV in r²SCAN, +0.01 eV in PBEsol and +0.01 eV in RPBE, and the segregation energies count from there. Whether the guest would dissolve or precipitate isn't tested.", "known_errors": "In our tests on 6 cases at interfaces, twice the area moved the lowest segregation energy by 0.04 eV on average (8% of the mean size, and at most 0.11 eV), and the change in the work of separation by 0.07 eV on average (8% of the mean size, and at most 0.18 eV). Harder searches on other potentials found a form over 0.05 eV lower, in the bulk or at the interface, in none of 20 random cases, and on the faces in 4 of 20. None of those tests had a compound wire or SiO2. In MoSi2 and WSi2 a defect's energy can converge slowly with the cell's size. So a weak binding's sign may differ at a lower coverage. ", "lab_check": "Too few measurements could be compared to pass or fail our segregation energies at interfaces. Against the only one, a loosely measured enthalpy at Al's interface with Al₂O₃, r²SCAN bound the guest too weakly, by 57% of the measured size.", "clean_interface": {"method": "r²SCAN", "surface_cells_of_wire_and_partner": [4, 9], "angle_between_their_shortest_lattice_vectors_deg": 0.2, "wire_strain_percent": 0, "partner_principal_strains_percent": [1.2, 0.4], "wire_thickness_A": 13.6, "partner_thickness_A": 9.6, "wire_atoms_in_a_full_layer": 12, "wire_atoms_added_at_the_interface": 0, "wires_outer_layers": [{"atoms": 12, "spacing_from_the_partners_first_layer_A": 2.34}], "pairs_across_the_interface": {"Si-N": {"shortest_A": 3.49}, "Si-Ti": {"shortest_A": 2.46, "within_3.25_A": {"pairs_per_nm2": 19.7, "mean_A": 2.66}}, "W-N": {"shortest_A": 3.62}, "W-Ti": {"shortest_A": 2.55, "within_3.86_A": {"pairs_per_nm2": 26.8, "mean_A": 3.32}}}, "work_of_separation_J_m2": 4.49, "work_of_parting_one_layer_within_the_wire_J_m2": 4.3, "found_by": "learned potentials' searches over translations and the number of the wire's formula units, with the lowest forms relaxed in r²SCAN. The orientation and termination were chosen, and the interface was kept sharp."}, "in_the_perfect_crystal": [{"form": "in place of W", "r²SCAN": {"site_without_the_guest": {"neighbours": "10 Si at a mean 2.61 Å and 4 W at a mean 3.21 Å", "Voronoi_volume_A3": 13.4}, "guest_to_neighbours_A": {"Si": [2.61, 2.61, 2.61, 2.61, 2.61, 2.61, 2.61, 2.61, 2.61, 2.61], "W": [3.21, 3.21, 3.21, 3.21]}, "guest_Voronoi_volume_A3": 13.3, "largest_move_of_the_host_A": 0.0, "guest_Bader_charge_e": 0.18, "guest_Hirshfeld_moment_muB": 0.0}, "PBEsol": {"guest_Hirshfeld_moment_muB": 0.0}, "RPBE": {"guest_Hirshfeld_moment_muB": 0.0}}], "at_the_interface": [{"form": "in place of W, 1.2 Å from the plane (the roomiest site)", "such_places_per_nm2": 1.41, "r²SCAN": {"site_without_the_guest": {"neighbours": "1 Ti at a mean 2.55 Å, 8 Si at a mean 2.64 Å and 2 W at a mean 3.21 Å", "Voronoi_volume_A3": 14.5}, "guest_to_neighbours_A": {"Ti": [2.53], "Si": [2.57, 2.57, 2.64, 2.64, 2.64, 2.68, 2.69, 2.69], "W": [3.21, 3.21]}, "guest_Voronoi_volume_A3": 14.4, "largest_move_of_the_host_A": 0.02, "guest_Bader_charge_e": -0.13, "guest_Hirshfeld_moment_muB": 0.0, "segregation_energy_eV": -0.07}, "PBEsol": {"guest_Hirshfeld_moment_muB": 0.0}, "RPBE": {"guest_Hirshfeld_moment_muB": 0.0}}, {"form": "in place of W, 3.4 Å from the plane", "such_places_per_nm2": 2.82, "r²SCAN": {"site_without_the_guest": {"neighbours": "10 Si at a mean 2.62 Å and 4 W at a mean 3.20 Å", "Voronoi_volume_A3": 13.6}, "guest_to_neighbours_A": {"Si": [2.6, 2.6, 2.6, 2.61, 2.61, 2.61, 2.61, 2.61, 2.68, 2.71], "W": [3.16, 3.21, 3.21, 3.23]}, "guest_Voronoi_volume_A3": 13.5, "largest_move_of_the_host_A": 0.01, "guest_Bader_charge_e": 0.22, "guest_Hirshfeld_moment_muB": 0.0, "segregation_energy_eV": -0.01}}, {"form": "in place of W, 3.5 Å from the plane (the tightest site)", "such_places_per_nm2": 1.41, "r²SCAN": {"site_without_the_guest": {"neighbours": "10 Si at a mean 2.60 Å and 4 W at a mean 3.20 Å", "Voronoi_volume_A3": 13.3}, "guest_to_neighbours_A": {"Si": [2.45, 2.59, 2.59, 2.6, 2.61, 2.61, 2.63, 2.63, 2.64, 2.69], "W": [3.2, 3.2, 3.2, 3.2]}, "guest_Voronoi_volume_A3": 13.2, "largest_move_of_the_host_A": 0.01, "guest_Bader_charge_e": 0.16, "guest_Hirshfeld_moment_muB": 0.0, "segregation_energy_eV": 0.0}}, {"form": "in place of W, 3.5 Å from the plane", "such_places_per_nm2": 1.41, "r²SCAN": {"site_without_the_guest": {"neighbours": "10 Si at a mean 2.61 Å and 4 W at a mean 3.20 Å", "Voronoi_volume_A3": 13.3}, "guest_to_neighbours_A": {"Si": [2.47, 2.59, 2.6, 2.6, 2.6, 2.6, 2.62, 2.62, 2.63, 2.68], "W": [3.19, 3.19, 3.2, 3.2]}, "guest_Voronoi_volume_A3": 13.2, "largest_move_of_the_host_A": 0.01, "guest_Bader_charge_e": 0.17, "guest_Hirshfeld_moment_muB": 0.0, "segregation_energy_eV": 0.01}}, {"form": "in place of W, 1.2 Å from the plane", "such_places_per_nm2": 1.41, "r²SCAN": {"site_without_the_guest": {"neighbours": "8 Si at a mean 2.58 Å, 4 Ti at a mean 3.19 Å and 2 W at a mean 3.16 Å", "Voronoi_volume_A3": 14.0}, "guest_to_neighbours_A": {"Si": [2.56, 2.56, 2.57, 2.57, 2.58, 2.58, 2.58, 2.59], "Ti": [2.88, 2.89, 3.49, 3.51], "W": [3.16, 3.16]}, "guest_Voronoi_volume_A3": 14.0, "largest_move_of_the_host_A": 0.01, "guest_Bader_charge_e": -0.2, "guest_Hirshfeld_moment_muB": 0.0, "segregation_energy_eV": 0.07}}, {"form": "in place of W, 1.2 Å from the plane", "such_places_per_nm2": 2.82, "r²SCAN": {"site_without_the_guest": {"neighbours": "8 Si at a mean 2.60 Å, 4 Ti at a mean 3.14 Å and 2 W at a mean 3.20 Å", "Voronoi_volume_A3": 14.1}, "guest_to_neighbours_A": {"Si": [2.55, 2.56, 2.59, 2.59, 2.6, 2.61, 2.62, 2.64], "Ti": [2.83, 2.83, 3.48, 3.48], "W": [3.19, 3.2]}, "guest_Voronoi_volume_A3": 14.1, "largest_move_of_the_host_A": 0.01, "guest_Bader_charge_e": -0.22, "guest_Hirshfeld_moment_muB": 0.0, "segregation_energy_eV": 0.07}}], "lowest_form": {"segregation_energy_eV": {"r²SCAN": -0.07, "PBEsol": -0.06, "RPBE": -0.06}, "agreement": "The methods agree on the sign. In r²SCAN, PBEsol and RPBE the interface binds the guest. They span 0.01 eV, or 14% of the largest."}, "cohesion": {"method": "The cell is parted between its two materials by 13 Å of vacuum, with a dipole correction, and relaxed. The change in the work of separation is the guest's energy on the faces less that in its lowest form at the interface (Rice and Wang's measure), so a positive one strengthens it and a negative one embrittles it. This is ideal brittle parting, with no plasticity, and it matters only as far as the guest gathers there. r²SCAN relaxed 4 of the potential's forms on the faces. The two materials stay joined at the cell's second interface.", "lab_check": "This sort missed its lab check, of the sign of a guest's effect on adhesion. With the guest in the lowest form that counted on either face, r²SCAN (in some cases r²SCAN+rVV10) had the right sign in 12 of 13 cases where it lowers a measured adhesion, and in 6 of 11 where it raises one (3 of 11 before we found values on oxides' faces unsound, and stopped counting them). With the guest kept on the wire's face those were 9 of 13 and 9 of 11. Most of the measurements are loose, and a bare face can be far more reactive than a real one.", "doubts": ["Some of these results are doubtful; see the notes after them."], "with_the_guest_on_the_face_of_the_wire": {"form": "in place of W, 0.1 Å beneath the outermost plane of the face of WSi2", "r²SCAN": {"site_without_the_guest": {"neighbours": "8 Si at a mean 2.58 Å and 2 W at a mean 3.15 Å"}, "guest_to_neighbours_A": {"Si": [2.49, 2.49, 2.61, 2.61, 2.61, 2.61, 2.65, 2.65], "W": [3.16, 3.16]}, "largest_move_of_the_host_A": 0.02, "guest_Bader_charge_e": 0.14, "guest_Hirshfeld_moment_muB": 0.0, "change_in_work_function_eV": -0.01, "segregation_energy_eV": -0.17}, "PBEsol": {"guest_Hirshfeld_moment_muB": 0.0}, "RPBE": {"guest_Hirshfeld_moment_muB": 0.0}, "change_in_work_of_separation_eV_per_guest": {"r²SCAN": -0.1, "PBEsol": -0.1, "RPBE": -0.1}, "at_this_coverage": {"r²SCAN": {"J_m2": -0.02, "percent_of_the_clean_work": -0.5}}, "agreement": "The methods agree on the sign. In r²SCAN, PBEsol and RPBE it lowers the work of separation of the interface. They span 0.00 eV, or 0% of the largest."}, "with_the_guest_on_the_face_of_the_other_material": {"form": "1.9 Å beyond the outermost plane of the face of TiN, with one W site left empty on the other face", "r²SCAN": {"site_without_the_guest": {"neighbours": "8 Si at a mean 2.58 Å and 2 W at a mean 3.15 Å"}, "guest_to_neighbours_A": {"Ti": [2.45, 2.48, 2.69]}, "largest_move_of_the_host_A": 0.23, "guest_Bader_charge_e": -0.87, "guest_Hirshfeld_moment_muB": 1.64, "change_in_work_function_eV": -0.48, "segregation_energy_eV": 3.44}, "PBEsol": {"guest_Hirshfeld_moment_muB": 0.55}, "RPBE": {"guest_Hirshfeld_moment_muB": 0.89}, "change_in_work_of_separation_eV_per_guest": {"r²SCAN": 3.51, "PBEsol": 3.8, "RPBE": 3.25}, "at_this_coverage": {"r²SCAN": {"J_m2": 0.79, "percent_of_the_clean_work": 17.7}}, "agreement": "The methods agree on the sign. In r²SCAN, PBEsol and RPBE it raises the work of this parting, which isn't the easiest. They span 0.55 eV, or 14% of the largest."}, "notes_on_the_results": {"doubts": ["In r²SCAN, PBEsol and RPBE, on the faces, the cell without the guest is magnetic, and the guest can change its moments.", "The clean WSi2 parts more easily within itself, so this isn't where the joint would break, and its own atoms may also gain by staying on the other face."]}}, "structure": {"about": "The lowest form at the interface, relaxed in r²SCAN, in Å, from the guest outwards. The interface is normal to z.", "cell": [[9.029, 0.0, 0.0], [4.46, 7.851, 0.0], [1.113, 0.648, 23.214]], "atoms": "Mo 0.00 0.00 0.00; Ti 0.00 0.00 2.53; Si -1.12 -0.65 -2.22; Si 1.11 0.65 -2.23; Si 2.28 1.33 0.06; Si 0.05 -2.64 0.06; Si -2.27 1.35 0.06; Si -2.31 -1.35 0.09; Si -0.05 2.69 0.09; Si 2.31 -1.37 0.09; W 1.14 -1.96 -2.28; W -1.14 1.96 -2.28; Ti 2.98 0.00 2.29; Ti 1.47 2.59 2.29; Ti -1.48 -2.59 2.30; Ti -2.98 0.00 2.30; Ti 1.51 -2.60 2.34; Ti -1.52 2.60 2.34; N 1.52 -0.88 3.51; N -0.02 1.76 3.51; N -1.52 -0.88 3.51; Si 3.39 -0.65 -2.27; Si 1.11 3.27 -2.27; Si -1.11 -3.27 -2.27; Si -3.39 0.65 -2.27; W 4.51 0.01 -0.06; W 2.24 3.92 -0.06; W 3.36 1.95 -2.31; W -3.36 -1.95 -2.31; W 0.00 0.00 -4.56; N 2.98 1.74 3.45; N 0.02 -3.49 3.45; N -3.03 1.74 3.45; Ti 1.51 0.88 4.70; Ti 0.00 -1.76 4.70; Ti -1.53 0.88 4.70; Si 4.51 2.63 -0.22; Si -4.52 -2.63 -0.25; Si 0.03 -2.60 -4.55; Si -2.25 1.31 -4.55; Si 2.25 -1.31 -4.55; Si -0.03 2.61 -4.55; Si -2.25 -1.31 -4.56; Si 2.25 1.31 -4.57; Ti 4.47 2.61 2.24; Ti -4.49 -2.61 2.22; N -2.99 -3.49 3.44; N -4.51 -0.87 3.44; Ti -3.00 -1.74 4.66; Ti 3.01 -1.75 4.67; Ti -0.03 3.49 4.67; N 0.00 0.00 5.95; W -2.23 -3.92 -4.56; W -4.51 0.00 -4.56; Ti 4.50 0.88 4.61; Ti 2.98 3.49 4.61; N 3.01 -0.02 5.91; N 1.47 2.63 5.91; N -1.51 -2.62 5.91; N -3.02 -0.02 5.91; N 1.53 -2.62 5.91; N -1.52 2.63 5.91; Si -4.48 -2.61 -4.57; Si 4.48 2.61 -4.57; Si 5.63 3.28 -2.33; Si -5.64 -3.28 -2.34; Si -1.11 -0.64 -6.82; Si 1.12 0.65 -6.82; W 1.14 -1.96 -6.83; W -1.14 1.97 -6.83; Ti -1.50 -0.87 7.19; Ti 1.50 -0.87 7.20; Ti -0.02 1.74 7.20; Si 3.40 -0.64 -6.84; Si 1.12 3.27 -6.84; Si -1.11 -3.28 -6.84; Si -3.40 0.65 -6.84; N -5.99 -3.49 3.45; W 6.74 3.92 -0.09; N 4.49 2.61 5.87; W -3.37 -1.96 -6.82; W 3.37 1.96 -6.84; N -4.50 -2.62 5.91; Ti 2.97 1.73 7.11; Ti 0.02 -3.47 7.11; Ti -3.01 1.74 7.11; Ti 5.98 3.48 4.63; Ti -4.51 -0.87 7.15; Ti -2.99 -3.49 7.15; N 1.50 0.88 8.36; N 0.01 -1.75 8.37; N -1.52 0.87 8.37; W -6.75 -3.93 -4.57; N -3.01 -1.75 8.37; N 3.01 -1.75 8.37; N -0.03 3.49 8.37; W 0.01 0.01 -9.08; Si 5.62 3.27 -6.83; Si -2.26 -1.32 -9.06; Si -5.63 -3.28 -6.83; Si 2.26 -1.30 -9.12; N 4.50 0.85 8.31; Si 0.02 -2.62 -9.12; Si -0.02 2.62 -9.12; N 2.96 3.50 8.31; Si -2.27 1.31 -9.12; Si 2.26 1.32 -9.16; Ti 0.01 0.01 9.57; Ti -1.49 -2.63 9.48; Ti -3.03 0.01 9.48; Ti -6.01 -3.49 7.16; Ti 3.01 0.02 9.52; Ti 1.51 2.61 9.52; Ti 1.50 -2.64 9.52; Ti -1.56 2.62 9.52; W -2.23 -3.93 -9.11; W -4.52 0.01 -9.11; Si -4.48 -2.60 -9.06; Si 4.49 2.61 -9.16; Ti 4.49 2.61 9.27; N 6.00 3.50 8.30; Ti -4.52 -2.63 9.60; Si -1.14 -0.66 -11.17; Si 1.10 0.64 -11.45; W 1.14 -1.96 -11.33; W -1.14 1.96 -11.33; W -3.36 -1.96 -11.31; Si -1.13 -3.24 -11.46; Si -3.38 0.62 -11.46; W -6.76 -3.93 -9.08; Si 3.42 -0.72 -11.48; Si 1.06 3.33 -11.48; W 3.37 1.97 -11.39; Si -5.60 -3.26 -11.15; Si 5.68 3.31 -11.48"}, "run_times": ["relaxations with the learned potential PET-MAD, which propose the guest's sites, 3 runs (81 to 135 atoms): 63 to 139 s each on 16 vCPUs (AMD EPYC, Intel Xeon).", "r²SCAN relaxation, 11 runs (81 to 135 atoms): 49 to 361 s each on 8 vCPUs (AMD EPYC, AMD EPYC 9755, Intel Xeon, Intel Xeon 6975P-C).", "r²SCAN single point, with a search for lower electronic states, in the DFT code, 4 runs (81 atoms): 246 to 943 s each on 8 vCPUs (AMD EPYC, Intel Xeon).", "PBEsol stresses of the perfect crystal, for its lattice, in the DFT code (3 atoms): 22 s on 16 vCPUs (AMD EPYC).", "PBEsol single point, with a search for lower electronic states, in the DFT code, 4 runs (81 atoms): 85 to 263 s each on 8 vCPUs (AMD EPYC, AMD EPYC 9755, Intel Xeon).", "RPBE stresses of the perfect crystal, for its lattice, in the DFT code (3 atoms): 25 s on 16 vCPUs (AMD EPYC).", "RPBE single point, with a search for lower electronic states, in the DFT code, 4 runs (81 atoms): 80 to 252 s each on 8 vCPUs (AMD EPYC, AMD EPYC 9755).", "r²SCAN single point, with a search for lower electronic states, in the DFT code (135 atoms): 604 s on 16 vCPUs (AMD EPYC).", "r²SCAN single point, with a search for lower electronic states, in the DFT code, 10 runs (135 to 432 atoms): 35 to 136 s each on one H100.", "PBEsol single point, with a search for lower electronic states, in the DFT code, 5 runs (135 to 432 atoms): 29 to 63 s each on one H100.", "PBEsol single point, with a search for lower electronic states, in the DFT code (135 atoms): 356 s on 16 vCPUs (AMD EPYC).", "RPBE single point, with a search for lower electronic states, in the DFT code, 5 runs (135 to 432 atoms): 22 to 79 s each on one H100.", "RPBE single point, with a search for lower electronic states, in the DFT code (135 atoms): 429 s on 16 vCPUs (AMD EPYC).", "r²SCAN relaxation (135 atoms): 2,493 s on 16 vCPUs (AMD EPYC).", "r²SCAN relaxation, 6 runs (135 to 432 atoms): 16 to 61 s each on one H100.", "r²SCAN single point, with a search for lower electronic states, in the DFT code (135 atoms): 134 s on one H200.", "PBEsol single point, with a search for lower electronic states, in the DFT code (135 atoms): 50 s on one H200.", "RPBE single point, with a search for lower electronic states, in the DFT code (135 atoms): 58 s on one H200."]}